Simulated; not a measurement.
{"material": "amorphous Zr₈₈Y₁₂ oxide", "nominal_atomic_percent": {"O": 65.99, "Y": 4.08, "Zr": 29.93}, "how_its_cells_were_made": "The learned potential PET-MAD-S 1.6 cooled 6 melts of about 100 atoms (starting temperature 3600 to 4100 K) at 79 to 89 K/ps, with its pressure corrected to DFT's, to 45% of their starting temperature, and then to 300 K in a few ps. VASP, in r²SCAN+rVV10 without spin, then relaxed each glass's atoms and volume at 0 K. Springs kept the hot anions from pairing. So fast a quench leaves more disorder than a real glass has, and the composition may really crystallise or unmix.", "cells": 6, "density": {"method": "The volume that VASP's r²SCAN+rVV10 gave after the learned potential's quench.", "known_error": "It was 4% from the measured density (root mean square) in 45 oxide glasses and dense films.", "g_per_cm3": 5.62}, "thermal_conductivity": {"method": "Calculated by the harmonic theory of Allen and Feldman, in r²SCAN+rVV10 without spin, by our plane-wave PAW DFT code. That relaxed each cell's atoms again at its volume, to 0.003 eV/Å, and found its force constants by perturbation theory, at 500 eV and Γ. They were interpolated to 4×4×4 wavevectors, with the long-ranged forces of the Born charges. A mode's diffusivity sums its couplings to the others by the heat flux, and we gave that sum's delta function a Gaussian's standard deviation of 1.1 meV, which is four spacings of the lower half of the modes. The modes have Bose–Einstein statistics, and the structure is frozen at every temperature. Anharmonicity, the long free paths of sound waves, any electrons' heat and a film's interfaces are left out.", "known_error": "It usually reads low, and it failed its check on films. For about 55 bulk oxide glasses at room temperature, it gave a median 0.8 of the measured value, and 0.65 to 1.1 for eight in ten. About a quarter of those were measured as diffusivities, which we multiplied by our own heat capacities. For 19 oxide and nitride films the median was 0.8 too, but that range was 0.5 to 1.6, and it predicted the changes between one laboratory's films no better than assuming none. In–Zn and In–Ga–Zn oxides read 0.45 to 0.75, and no oxide of Hf or Zr could be checked. Other temperatures are nearly unchecked, and the cold values can be much lower still, as Si₃N₄'s was at 100 K.", "numerical_tests": "In tests on three to fourteen oxide cells each, other k-points, a higher cutoff or HSE06 moved the value at 300 K by under 2%. Twice the atoms moved Al₂O₃'s by 2%, and SiO₂'s by −1 ± 8%. VASP's force constants, with our own sum, agreed within 3% in two cells.", "cautions": ["Some of these results are doubtful; see the notes after them."], "at_300_k_w_per_m_k": 1.08, "its_standard_error_over_the_cells": 0.02, "by_cell_at_300_k_w_per_m_k": {"1": 1.09, "2": 1.07, "3": 1.1, "4": 1.02, "5": 1.04, "6": 1.15}, "thermal_diffusivity_at_300_k_mm2_per_s": 0.418, "by_temperature_w_per_m_k": {"100 K": 0.516, "150 K": 0.74, "200 K": 0.897, "250 K": 1.0, "300 K": 1.08, "400 K": 1.17, "500 K": 1.22, "600 K": 1.25}, "notes_on_the_results": {"cautions": ["In cell 6, the Bragg reflections are near or over our limit for a glass, so there may be some crystalline order.", "In cell 6, some interpolated modes away from Γ are imaginary, and are left out."]}}, "minimum_thermal_conductivity": {"method": "Cahill and Pohl's formula, for comparison, with the speeds of sound from Voigt's averages of VASP's r²SCAN+rVV10 elastic constants. For those a learned potential proposed how the ions follow a strain.", "known_error": "For about 75 oxides and nitrides, the value at 300 K was a median 1.0 times the measured one, and 0.7 to 1.6 for eight in ten. Such cells' Young's moduli average about a fifth under the measured ones, so the speeds are probably a tenth low.", "longitudinal_and_transverse_speeds_km_per_s": [6.04, 3.13], "at_300_k_w_per_m_k": 1.1, "at_high_temperature_w_per_m_k": 1.3}, "thermodynamics": {"method": "Our harmonic sums over the same r²SCAN+rVV10 modes of our DFT code, at constant volume.", "known_error": "They weren't checked against measurements. They leave out anharmonicity, expansion, the glass transition and the configurational entropy.", "heat_capacity_j_per_g_k": {"100 K": 0.175, "150 K": 0.279, "200 K": 0.359, "250 K": 0.417, "300 K": 0.459, "400 K": 0.511, "500 K": 0.54, "600 K": 0.557}, "vibrational_entropy_at_300_k_j_per_k_and_mole_of_atoms": 18.9, "zero_point_energy_mev_per_atom": 67.4}, "vibrations": {"method": "Our sums over the same harmonic r²SCAN+rVV10 modes and Allen–Feldman diffusivities of our DFT code, with the cells pooled. A participation ratio is 1 where all atoms share a mode's energy equally.", "known_error": "They weren't checked against measurements. In four cells of various glasses, VASP's wavenumbers agreed within about 5 cm⁻¹ (root mean square). So small a cell describes the lowest band poorly, and overstates a localised mode's participation ratio.", "columns": ["per cent of the modes", "their mean diffusivity in mm²/s", "per cent of the conductivity at 300 K", "their mean participation ratio at Γ", "per cent of the infrared intensity at Γ, by the Born charges of every cell"], "by_wavenumber_per_cm": {"0 to 50": [1.1, 1.224, 4.2, 0.17, 0.2], "50 to 100": [4.9, 0.686, 10.3, 0.27, 0.7], "100 to 150": [8.8, 0.542, 14.5, 0.31, 2.2], "150 to 200": [9.4, 0.509, 14.1, 0.36, 4.3], "200 to 250": [9.0, 0.456, 11.7, 0.42, 8.3], "250 to 300": [9.4, 0.391, 10.0, 0.46, 12.7], "300 to 350": [8.6, 0.338, 7.5, 0.45, 15.6], "350 to 400": [7.9, 0.33, 6.3, 0.42, 18.5], "400 to 450": [8.0, 0.341, 6.1, 0.41, 11.9], "450 to 500": [7.9, 0.312, 5.1, 0.38, 9.5], "500 to 550": [6.9, 0.295, 3.9, 0.35, 6.5], "550 to 600": [5.4, 0.262, 2.4, 0.32, 4.0], "600 to 650": [3.1, 0.245, 1.2, 0.29, 1.8], "650 to 700": [3.7, 0.254, 1.3, 0.3, 1.7], "700 to 750": [3.6, 0.232, 1.1, 0.23, 1.3], "750 to 800": [1.8, 0.135, 0.3, 0.12, 0.6], "800 to 850": [0.3, 0.11, 0.0, 0.04, 0.2]}}, "dielectric_response": {"method": "Perturbation theory in r²SCAN+rVV10 by our DFT code, on a shifted 2×2×2 mesh, with the ions' part from the harmonic modes at Γ. One soft mode can dominate that part in a cell, so these are medians over every cell.", "known_error": "These weren't themselves checked against measurements. In 356 oxide cells both constants were a median 2% above those of a method in VASP, whose static constant erred by about 25% against measured oxides. That one was 1.6 to 1.8 times too high for five of nine films with much La or Zr, and only 0.4 to 0.6 of the four highest measured constants, those of Nb₂O₅, SrTa₂O₆, LaLuO₃ and a bismuth borate.", "electronic_dielectric_constant": 4.75, "static_dielectric_constant": 25.3, "mean_born_charges_e": {"O": -2.59, "Y": 4.02, "Zr": 5.16}}, "run_times": ["r²SCAN+rVV10 relaxation, perturbation theory with a field and Allen–Feldman sums in our DFT code, 6 runs (100 atoms): 507 to 624 s each on 16 vCPUs (AMD EPYC)."]}